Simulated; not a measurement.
{"formula": "AgGaGe2O6", "space_group": "C2/c", "property": "band gap under pressure", "method": {"name": "r²SCAN, from cells of slightly less and more volume with the shape and atoms relaxed, at 0 K", "program": "dft", "known_error": "In our tests of r²SCAN on nine mostly stiff crystals without moments, the gap's dE/d ln V was on average 1.0 eV from the measured one and its dE/dP 7 meV per GPa, though a soft crystal's error per GPa can be many times that."}, "notes": ["The remaining notes are on the crystal's structure and ground state.", "r²SCAN puts Cu's and Ag's filled d levels too high, so such a compound's gap is typically 0.8 to 1.5 eV too narrow, and can close."], "caution": "Some of these results are doubtful; see the notes after them.", "structure": {"cell": {"a": 10.01, "b": 10.891, "c": 5.489, "beta": 111.08}, "sites": [["Ag", "4e", 0, 0.0958, 0.25], ["Ga", "4e", 0, 0.7822, 0.25], ["Ge", "8f", 0.1889, 0.4179, 0.19], ["O", "8f", 0.0979, 0.2841, 0.065], ["O", "8f", 0.1254, 0.106, 0.6899], ["O", "8f", 0.1461, 0.461, 0.4626]], "relaxed_in": "r²SCAN", "starting_structure": "a calculated one from the Alexandria database"}, "values": {"gap_slope_with_pressure_meV_per_GPa": -44.0, "gap_slope_with_log_volume_eV": 2.24, "least_direct_gap_slope_with_log_volume_eV": null, "hydrostatic_bulk_modulus_GPa": 50.9}, "ground_state": {"method": "r²SCAN", "program": "dft", "energy_above_hull_meV_per_atom": 89, "band_gap_eV": 1.47, "magnetic_order": "none"}, "notes_on_the_results": {"notes": ["With 2% less and more volume (steps of 0.02 in ln V), and the shape and atoms relaxed, the pressure changes by +1.15 and −0.89 GPa, which is a bulk modulus of 50.9 GPa. Each 1% of volume changes a by 0.57%, b by 0.42% and c by 0.21%, and the angles too.", "The r²SCAN gap changes by −42 meV when squeezed and by +48 meV when stretched, so dE/d ln V is 2.24 eV and dE/dP is −44.0 meV per GPa.", "The least direct gap changes by −58 meV when squeezed and by +66 meV when stretched. Those make no single slope. The squeezed side alone gives a dE/d ln V of 2.89 eV and the stretched side 3.30, and neither counts as a result."]}, "run_times": {"this_property": ["r²SCAN relaxation in a fixed cell, 9 runs (20 atoms, 168 k-points): from 16 s (3 steps) to 38 s (6 steps) on 16 vCPUs (AMD EPYC), summing to 3.9 min.", "r²SCAN single point with band energies, 3 runs (20 atoms, bands at 60 k-points): from 7 s (40 k-points) to 9 s (36 k-points) on 16 vCPUs (AMD EPYC), summing to 23 s.", "Together these used 69 vCPU-minutes."]}}